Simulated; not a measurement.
{"formula": "CaTe2O5", "space_group": "Pbcn", "property": "orbital make-up of the electronic states", "method": {"name": "r²SCAN, with Löwdin's projections of the states", "program": "our DFT code", "known_error": "In our tests on 61 crystals, our DFT code and VASP agreed within 0.05 eV on a centre and 1 point on a share nine times in ten, but another choice of orbitals often changes a share by 10 to 60% of itself, and typically moves a centre by 0.1 eV, or by 0.3 for an early metal's d and 0.7 for a metal's p."}, "notes": ["Our DFT code projects the states on free atoms' orbitals, made orthogonal by Löwdin's method, and our own script averages over energy, so counts and shares are approximate.", "A shell's centre is the mean energy of the middle 80% of its filled states, over all its element's atoms, and its marks are the means around their 10% and 90% points. Its count includes its share of the bonds, so a formally empty shell has one too.", "What a shell has below the lowest energy that is counted, as in the 2s bands of N, O and F, is left out, so its count can be short.", "Energies are from the valence-band top, and states are counted down to −12 eV, or −17 for Te 5s. A shell may have gaps between its marks, so its centre is a mean and needn't be a level. Weight in a distant band can pull a mark far out, and the centre too.", "The shares of the highest filled and the lowest empty state are means over any states that are degenerate with them. Those within 0.3 eV can differ, since a flatter band nearby can outweigh that state.", "The rest of the states lies in shells that aren't named, such as most elements' outer s, or in no orbital, as between the atoms. Most metals' empty p shells aren't projected on, so their neighbours' counts and shares take in part of that weight.", "The empty d shell of Ca is projected on for the shares, and not for the counts.", "The d shell of Ca is wide enough to take in part of the neighbours' states, so its weight in the filled states can be too high.", "These states are calculated without spin–orbit coupling, which would split Te 5p.", "The remaining notes are on the crystal's structure and ground state.", "The gap in r²SCAN is typically 20 to 30% too narrow, by our tests."], "structure": {"cell": {"a": 7.443, "b": 11.475, "c": 6.545}, "sites": [["Ca", "4c", 0, 0.057, 0.25], ["Te", "8d", 0.1276, 0.3415, 0.0295], ["O", "4c", 0, 0.4262, 0.25], ["O", "8d", 0.1654, 0.0699, 0.5503], ["O", "8d", 0.1962, 0.2145, 0.1856]], "relaxed_in": "r²SCAN", "starting_structure": "a calculated one from the Alexandria database"}, "values": {"filled_shells": {"Te 5s": {"electrons_per_atom": 1.3, "centre_eV": -8.09, "lower_mark_eV": -10.4, "upper_mark_eV": -1.1}, "Te 5p": {"electrons_per_atom": 1.9, "centre_eV": -4.2, "lower_mark_eV": -6.2, "upper_mark_eV": -1.4}, "O 2p": {"electrons_per_atom": 5.1, "centre_eV": -2.55, "lower_mark_eV": -5.7, "upper_mark_eV": -1.1}}, "shares_within_0.3_eV_of_the_valence_band_top_percent": {"O 2p": 65, "Te 5s": 16, "Te 5p": 15, "Ca 3d": 1, "the rest": 4}, "shares_within_0.3_eV_of_the_conduction_band_bottom_percent": {"Te 5p": 65, "O 2p": 18, "Ca 3d": 2, "the rest": 16}, "shares_of_the_highest_filled_state_percent": {"O 2p": 63, "Te 5s": 18, "Te 5p": 15, "Ca 3d": 1, "the rest": 3}, "shares_of_the_lowest_empty_state_percent": {"Te 5p": 66, "O 2p": 17, "Ca 3d": 1, "the rest": 15}}, "ground_state": {"method": "r²SCAN", "program": "our DFT code", "energy_above_hull_meV_per_atom": 28, "magnetic_order": "none"}, "notes_on_the_results": {"notes": ["The remaining notes are on the crystal's structure and ground state.", "The crystal lies 28 meV per atom above another structure of this formula, a measured one (COD 2016767) in space group P2_1/c."]}, "run_times": {"this_property": ["Our DFT code, r²SCAN single point with density of states, 2 runs (32 atoms, 48 k-points, 360-point k-mesh for the density of states): 40 to 63 s each on 16 vCPUs (AMD EPYC).", "Of these, the runs added for the analysis of the shells (methods run: r²SCAN) used 17 vCPU-minutes.", "Of these, the runs added for the analysis of the band edges (methods run: r²SCAN) used 11 vCPU-minutes.", "A calculation may also rest on runs that weren't added for it."]}}